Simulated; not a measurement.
{"formula": "PdCrTeO6", "space_group": "P4_2nm", "property": "magnetic ground state among collinear orders", "method": {"name": "r²SCAN", "program": "dft", "known_error": "On oxides and halides that come out as metals without a U in our tests, it told rightly whether a magnet has a net moment or is an antiferromagnet in 25 of 44, and gave moments to 32 of 38 that have no magnetic order. Its competing phases and elements may have used one too. Put on one zero, their energies agreed within 0.13 meV per atom in nine of ten, but about one magnetic run in fifty ended in another state."}, "notes": ["The moments are spins alone, and a site's is that within a sphere whose radius is about 0.4 of its atom's shortest bond.", "A label such as O2 counts that element's sites, in the structure's order.", "The values with spin–orbit coupling rest on a further run, with no atom moved and the spins started along c. All the others leave it out.", "The polarisation is averaged over about 0.1 eV.", "Moments that are too large can reverse the polarisation's sign, as they do in iron.", "In our tests r²SCAN made most magnetic metals' net moments too large, a few by over half. A weak moment can be several times too large, and even a large one may not be real.", "Without a U, r²SCAN can turn an insulating oxide or halide with moments into a metal."], "caution": "Some of these results are doubtful; see the notes after them.", "structure": {"cell": {"a": 4.61, "c": 9.259}, "sites": [["Pd", "2a", 0, 0, 0], ["Cr", "2a", 0, 0, 0.3319], ["Te", "2a", 0, 0, 0.6664], ["O", "4c", 0.1857, 0.1857, 0.5019], ["O", "4c", 0.1974, 0.1974, 0.8232], ["O", "4c", 0.2018, 0.2018, 0.1731]], "relaxed_in": "r²SCAN", "starting_structure": "a calculated one from the Alexandria database"}, "values": {"magnetic_order": "ferrimagnetic", "kind_of_order_is_decided_in_this_method": false, "net_moment_μB_per_formula_unit": 0.76, "magnetisation_T": 0.09, "site_moments_μB": {"Pd": [0.81, 0.13], "Cr": [2.36, -2.36], "O2": [0.07, 0.02], "O3": [0.08, 0.01]}, "spin_polarisation_at_fermi_level_percent": 30, "with_spin_orbit": {"sizes_of_spin_moments_μB": {"Pd": {"from": 0.12, "to": 0.81}, "Cr": 2.36}, "net_spin_moment_μB_per_formula_unit": 0.75}, "without_it_on_the_same_k_points": {"sizes_of_spin_moments_μB": {"Pd": {"from": 0.12, "to": 0.81}, "Cr": 2.36}, "net_spin_moment_μB_per_formula_unit": 0.75}, "list_of_orders": [{"order": "parallel spins (0.7 μB on Pd)", "energy_meV_per_magnetic_atom": 0}, {"order": "spins opposed in all of the Cr–Pd pairs at 3.08 Å, half at 3.61 Å and half of the Pd–Pd pairs at 5.67 Å (0.6 μB on Pd)", "energy_meV_per_magnetic_atom": 6.4}, {"order": "spins opposed in none of the Cr–Pd pairs at 3.08 Å, half at 3.61 Å and half of the Pd–Pd pairs at 5.67 Å (0.6 μB on Pd)", "energy_meV_per_magnetic_atom": 10.9}, {"order": "Cr opposed to Pd (spins opposed in all of the Cr–Pd pairs at 3.08 Å, all at 3.61 Å and none of the Pd–Pd pairs at 5.67 Å)", "energy_meV_per_magnetic_atom": 36}]}, "ground_state": {"method": "r²SCAN", "program": "dft", "energy_above_hull_meV_per_atom": 41}, "notes_on_the_results": {"notes": ["By their coarse meshes of k-points, the list's energies can be several meV off.", "The magnetic order is undecided, since the lowest states are too close to rank with confidence. One of them has a net moment of 4.0 μB per formula unit, and the values are for another. Spins are parallel out to 3.07 Å, and opposed in all of the Cr–Pd pairs at 3.61 Å and in none of the Cr–Cr pairs at 4.61 Å.", "This is the lowest state found from 17 collinear starts. The list's distances and energies, per magnetic atom, are from rougher runs with fewer k-points, on the structure relaxed from parallel spins. The order that ends lowest has none of Cr–Pd at 3.08 Å and all at 3.61 Å opposed. With the two compared states relaxed and with the full k-points, this state lies 3.6 meV per magnetic atom below parallel spins. The list leaves out further states, from +13.5 up. The atoms that count as magnetic here are half of the Pd and all of the Cr.", "In its magnetic order, a distortion strains the crystal by up to 0.3% and shifts atoms by up to 0.05 Å, which is averaged out in the structure that is given. Before that averaging, half of Pd has 6 O (2 at 2.04, 2 at 2.12 and 2 at 2.14 Å) and half has 6 O (2 at 2.02, 2 at 2.03 and 2 at 2.06 Å); half of Cr has 6 O (2 at 1.96 and 4 at 1.97 Å) and half has 6 O (4 at 1.97 and 2 at 2.01 Å)."]}}